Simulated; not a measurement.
{"formula": "VRu3Ir", "space_group": "P2_1/m", "property": "relaxed structure and formation energy", "method": {"name": "r²SCAN", "program": "dft", "known_error": "On magnetic metals in our tests, it missed measured formation enthalpies by 0.08 eV per atom and volumes by 2% on average. Its competing phases and elements may have used any of our builds. Put on one zero, their energies agreed within 0.13 meV per atom in nine of ten, but about one magnetic run in fifty ended in another state."}, "notes": ["A learned potential took the relaxation's first steps, and DFT finished it. No distortion of lower symmetry was looked for, except any that an order of spins or orbitals brings, so the crystal may be unstable against one.", "The values with spin–orbit coupling rest on a further run, with no atom moved and the spins started along c. All the others leave it out.", "The hull is built from a list of measured and predicted phases of these elements, in the same method. Most of those were relaxed by a learned potential and then loosely by DFT, which in a few left the potential's cell as it was.", "In our tests the cohesive energies of 22 transition metals missed by 0.4 eV per atom on average, and a compound carries its elements' errors in proportion.", "The states at the Fermi level are averaged over about 0.1 eV.", "A label such as Ru1 counts that element's sites, in the structure's order.", "The formation energy is relative to bcc V, hcp Ru and fcc Ir.", "Our list of phases has no other structure of this formula, so none was compared.", "r²SCAN can give a metal moments that are too large, or that the real one lacks, and can choose the wrong order."], "caution": "Some of these results are doubtful; see the notes after them.", "values": {"formation_energy_eV_per_atom": -0.168, "energy_above_hull_meV_per_atom": 84, "cohesive_energy_eV_per_atom": 6.3, "band_gap_eV": 0.0, "states_at_fermi_level_per_eV_per_atom": 0.8, "unenhanced_sommerfeld_coefficient_mJ_per_K2_per_mol_of_atoms": 1.88, "density_g_per_cm3": 13.33, "volume_Å3_per_atom": 13.61, "magnetic_order": "ferromagnetic", "kind_of_order_is_decided_in_this_method": false, "net_moment_μB_per_formula_unit": 0.44, "formation_energy_with_spin_orbit_eV_per_atom": -0.171, "band_gap_with_spin_orbit_eV": 0.0, "states_at_fermi_level_with_spin_orbit_per_eV_per_atom": 0.8, "dimensions_of_bonding": 3, "is_polar": false, "nearest_neighbours_Å": {"V–Ru": 2.61, "Ru–Ru": 2.63, "Ru–Ir": 2.65}, "neighbours": {"V": "8 Ru at 2.61 to 2.79 Å, 2 Ir at 2.65 Å and 2 V at 2.71 Å [anticuboctahedron]", "Ru1": "3 V (2 at 2.61 and 1 at 2.79 Å), 6 Ru at 2.64 to 2.71 Å and 3 Ir (2 at 2.67 and 1 at 2.74 Å) [anticuboctahedron]", "Ru2": "5 Ru (2 at 2.64, 1 at 2.70 and 2 at 2.71 Å), 3 Ir (2 at 2.65 and 1 at 2.68 Å) and 4 V (1 at 2.66, 2 at 2.67 and 1 at 2.78 Å) [anticuboctahedron]", "Ru3": "7 Ru at 2.63 to 2.70 Å, 4 Ir (2 at 2.65, 1 at 2.70 and 1 at 2.76 Å) and 1 V at 2.70 Å [anticuboctahedron]", "Ir": "10 Ru at 2.65 to 2.76 Å and 2 V at 2.65 Å [anticuboctahedron]"}, "shortest_distances_of_other_pairs_Å": {"Ir–Ir": 3.84}, "lowest_mixture_of_other_formulas": [{"formula": "VRuIr2", "space_group": "Amm2", "share_of_atoms": 0.4, "formation_energy_eV_per_atom": -0.437, "structure_is_from": "OQMD"}, {"formula": "Ru", "share_of_atoms": 0.333}, {"formula": "V3Ru5", "space_group": "Pbam", "share_of_atoms": 0.267, "formation_energy_eV_per_atom": -0.29, "structure_is_by_analogy": true}], "energy_above_that_mixture_meV_per_atom": 84}, "structure": {"cell": {"a": 4.656, "b": 4.298, "c": 7.169, "beta": 108.4}, "sites": [["V", "2e", 0.0179, 0.25, 0.3896], ["Ru", "2e", 0.2326, 0.25, 0.7999], ["Ru", "2e", 0.6337, 0.25, 0.5965], ["Ru", "2e", 0.8341, 0.25, 0.9934], ["Ir", "2e", 0.4276, 0.25, 0.2028]], "relaxed_in": "r²SCAN", "before_relaxation": {"source": "a calculated one from the Alexandria database", "space_group": "P2_1/m", "cell": {"a": 4.688, "b": 4.338, "c": 7.22, "beta": 108.19}, "sites": [["V", "2e", 0.0092, 0.25, 0.3882], ["Ru", "2e", 0.2316, 0.25, 0.7984], ["Ru", "2e", 0.6354, 0.25, 0.5936], ["Ru", "2e", 0.8325, 0.25, 0.9938], ["Ir", "2e", 0.4271, 0.25, 0.2027]]}}, "notes_on_the_results": {"notes": ["The magnetic order is undecided, since the lowest states are too close to rank with confidence."]}, "run_times": {"relaxation_and_ground_state": ["The learned potential PET-OMat, first guess at the structure, which DFT may not use (10 atoms): 7 s on 4 vCPUs (AMD EPYC).", "r²SCAN single point, 2 runs (10 atoms): 19 s (252 k-points, light settings) and 21 s (72 k-points, spin-polarised) on 4 vCPUs (Intel Xeon).", "r²SCAN single point, 18 runs: from 8 s (10 atoms, 240 k-points, spin-polarised, light settings) to 6.2 min (40 atoms, 180 k-points, spin-polarised) on 16 vCPUs, summing to 17 min.", "r²SCAN relaxation, 10 runs: from 9 s (10 atoms, 270 k-points, 6 steps) to 5.8 min (40 atoms, 180 k-points, spin-polarised, 4 steps) on 16 vCPUs, summing to 16 min.", "r²SCAN single point, 5 runs (spin-polarised, light settings): from 59 s (20 atoms, 120 k-points) to 83 s (10 atoms, 252 k-points) on 16 vCPUs, summing to 5.7 min.", "r²SCAN relaxation (20 atoms, 144 k-points, spin-polarised, 7 steps): 18 min on 16 vCPUs (Intel Xeon).", "r²SCAN single point with band energies (10 atoms, 720 k-points, bands at 454 k-points, spin-polarised): 72 s on 16 vCPUs (Intel Xeon).", "r²SCAN single point with density of states (10 atoms, 150 k-points, 1,200-point k-mesh for the density of states, spin-polarised): 27 s on 16 vCPUs (Intel Xeon).", "r²SCAN+SOC single point with density of states (10 atoms, 150 k-points, 1,200-point k-mesh for the density of states): 82 s on 16 vCPUs (Intel Xeon).", "Together these used 16 vCPU-hours."]}}